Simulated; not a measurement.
{"material": "amorphous Ti₅₈Ca₂₄Si₁₂W₆", "nominal_atomic_percent": {"Ca": 24.0, "Si": 12.0, "Ti": 58.0, "W": 6.0}, "how_its_cells_were_made": "The learned potential PET-MAD-S 1.6 cooled 6 melts of about 100 atoms (starting temperature 1800 to 2100 K) at 20 to 24 K/ps, with its pressure corrected to DFT's, to 45% of their starting temperature, and then to 300 K in a few ps. VASP, in r²SCAN at one k-point, without spin, then relaxed each glass's atoms and volume at 0 K. So fast a quench leaves more disorder than a real glass has, and the composition may really crystallise or unmix.", "caution": "Some of these results are doubtful; see the notes after them.", "cell": "Number 3 of 6. One cell's values scatter about the glass's.", "atoms_in_the_cell": {"Ca": 24, "Si": 12, "Ti": 58, "W": 6}, "structure": {"method": "A learned potential's quench, relaxed in r²SCAN by VASP.", "cubic_cell_side_angstrom": 13.058, "positions_angstrom": {"Ca": [[9.34, 12.54, 12.36], [3.14, 3.61, 1.79], [2.72, 0.13, 0.14], [4.74, 7.25, 0.91], [1.85, 9.52, 13.02], [7.96, 9.02, 11.86], [3.41, 10.77, 9.7], [9.21, 2.52, 1.28], [10.51, 4.28, 11.19], [1.3, 5.81, 11.51], [1.31, 6.72, 2.21], [5.96, 1.55, 12.84], [11.81, 4.83, 1.68], [12.82, 12.02, 10.84], [4.44, 4.27, 10.81], [12.76, 1.39, 1.19], [5.3, 7.72, 10.55], [7.41, 3.09, 9.24], [5.4, 10.76, 0.52], [6.58, 12.52, 9.85], [10.31, 1.12, 8.85], [7.3, 5.29, 0.22], [0.29, 2.82, 9.35], [3.19, 1.14, 9.41]], "Si": [[6.8, 9.89, 8.67], [12.28, 1.82, 6.47], [7.99, 6.09, 10.26], [11.0, 8.11, 8.42], [12.82, 9.18, 2.13], [11.31, 11.57, 7.93], [7.6, 8.53, 1.72], [10.83, 9.8, 11.94], [4.5, 0.77, 2.49], [3.61, 9.39, 2.65], [1.66, 11.73, 4.96], [9.96, 6.46, 0.15]], "Ti": [[1.64, 4.99, 7.47], [10.78, 4.94, 4.5], [8.76, 10.88, 2.12], [10.57, 12.9, 5.83], [5.13, 6.24, 5.93], [0.61, 12.73, 7.19], [12.93, 8.08, 6.52], [4.21, 2.34, 4.85], [2.2, 0.92, 3.82], [2.32, 10.12, 6.8], [4.81, 8.43, 7.72], [10.28, 7.39, 10.74], [10.23, 9.58, 6.41], [3.8, 6.99, 3.79], [2.88, 4.7, 5.08], [2.07, 7.84, 9.04], [0.43, 5.98, 5.06], [8.9, 8.69, 4.07], [8.09, 6.01, 5.7], [11.56, 7.97, 4.06], [3.93, 11.65, 3.84], [8.63, 11.47, 7.62], [1.87, 2.25, 6.44], [12.59, 10.73, 5.73], [8.29, 11.55, 4.78], [6.92, 12.81, 2.41], [1.46, 9.16, 4.24], [5.51, 1.26, 7.19], [10.43, 12.94, 2.9], [6.52, 5.87, 8.11], [7.02, 8.81, 6.04], [5.77, 11.27, 6.53], [8.44, 7.94, 8.39], [12.78, 0.28, 4.41], [12.13, 7.82, 12.94], [9.39, 3.28, 6.31], [4.22, 3.68, 7.4], [12.68, 6.29, 8.74], [6.53, 7.35, 3.7], [12.65, 8.55, 10.45], [10.92, 2.24, 4.25], [7.97, 0.68, 6.56], [9.93, 10.1, 9.54], [6.3, 2.56, 2.91], [8.4, 1.34, 4.07], [3.38, 12.92, 6.41], [0.3, 3.4, 4.4], [9.7, 5.56, 8.28], [11.97, 4.39, 6.83], [0.88, 11.5, 2.6], [2.54, 7.38, 6.2], [6.28, 10.16, 3.57], [9.07, 6.4, 2.68], [10.25, 8.72, 1.44], [6.63, 3.38, 5.82], [5.64, 4.88, 3.59], [0.12, 9.88, 8.44], [11.72, 11.1, 0.94]], "W": [[4.38, 9.21, 5.22], [10.56, 6.9, 6.22], [8.32, 4.12, 3.89], [5.93, 0.27, 4.76], [11.09, 10.57, 3.55], [3.81, 6.08, 8.32]]}}, "density": {"method": "The volume that VASP's r²SCAN gave after the learned potential's quench.", "known_error": "Against 31 measured amorphous metals it was 3% high on average, and its root-mean-square error in a change was 9%.", "g_per_cm3": 3.86}, "resistivity": {"method": "Calculated by the Kubo–Greenwood formula, in r²SCAN without spin, by our plane-wave PAW DFT code, at 500 eV on a shifted 3×3×3 mesh. The formula's delta function is broadened to a half-width of 0.1 eV at 1/e of its height. The conductivity is averaged over the axes. The structure is VASP's relaxed one, with no thermal motion, so the temperature enters only by the Fermi function. Spin–orbit coupling, localisation beyond the cell, and a real sample's impurities, voids and surfaces are left out.", "known_error": "It narrowly missed our bar on 93 measured amorphous metals with under 40% of Mn, Fe and Co. It was about 10% low on average, and the root-mean-square error of the logarithm was 26% (32% among films), against 53% for one constant. By a split made afterwards, the 71 that are based on transition metals give 21% against 28%, with 83% of clearly different pairs in the right order, where our bar is 85%. All ten that measure over 300 µΩ cm came out at 0.4 to 0.7 of that. Only one of the 93 held nitrogen, and none was a boride or phosphide of an early transition metal.", "cautions": ["Some of these results are doubtful; see the notes after them."], "at_300_k_microohm_cm": 239.0, "at_other_broadenings_microohm_cm": {"0.05 eV": 244.0, "0.2 eV": 229.0, "0.4 eV": 218.0}, "notes_on_the_results": {"cautions": ["In this cell, the program found no broadening at which the conductivity is level at 300 K.", "The ten checked alloys that were calculated at over 200 µΩ cm came out at 0.5 to 1.4 of their measured values, and mostly too low."]}}, "density_of_states": {"method": "Our sums over the same levels, in r²SCAN without spin, by our plane-wave PAW DFT code, each broadened by exp(−x²/s²) with s = 0.15 eV, and counting both spins.", "known_error": "It wasn't checked against measurements. A measured Sommerfeld coefficient is larger than the bare one, by the electrons' coupling to vibrations and spins.", "at_the_fermi_level_per_ev_and_atom": 1.1}, "notes_on_the_results": {"caution": ["Some or all of this alloy's cells have partly unmixed, into domains about as wide as a cell. So the values can depend on the cell's size, and needn't be a uniform glass's."]}, "run_times": ["r²SCAN ground state and Kubo–Greenwood sums in our DFT code (100 atoms): 415 s on 16 vCPUs (AMD EPYC)."]}